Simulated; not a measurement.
{"material": "A free film of hexagonal (P-3m1) La2O3 with (10-10) faces, 4 layers of cations thick, in a 2×1 cell, at its crystal's own lattice, with 2 × (HF taken up) on each face of the cell", "series": ["A free film of hexagonal (P-3m1) La2O3 with (10-10) faces, 4 layers of cations thick, in a 2×1 cell, at its crystal's own lattice, with both faces ended alike. What changes is the ending."], "method": "Plane-wave PAW DFT in VASP 6.6.1, with static nuclei and a 600 eV cutoff, on a neutral periodic film of La16O24F4H4 with 14 Å of vacuum and a dipole correction. It was cut from the crystal's r²SCAN+rVV10 structure (indexed on a cell of 3.927, 3.927 and 6.079 Å at 90.0°, 90.0° and 120.0°), with a face of 7.855 × 6.079 Å at 90.0°. Energies are on a 1×2 k-mesh that is shifted off Γ. Levels are on a 2×2 one with Γ, which can miss a band's edge, and so are HSE06's energies, as differences from r²SCAN+rVV10's. One-shot HSE06 is HSE06's energy and levels on r²SCAN+rVV10's orbitals, without self-consistency. There is no vibrational energy, substrate or electrode. The learned potential PET-MAD, with an electrostatic term of ours, relaxed 483 arrangements of a face on 1 cut of the crystal, with the inside held, and then 48 whole films. With its steps, r²SCAN+rVV10 relaxed 3 structures, and this is the lowest that keeps the phase. The others ended +0.06 and +0.09 eV from it. No larger cell was searched, and no other phase unless the film fell into it. Its cations were cut only as they can be in the face's smallest cell. Every atom was free, with no symmetry. The other functionals' values are single points on that structure and on its crystal's. By our own marks, a film keeps its phase if at most a twentieth of its middle layers' bonds break, as few are new, and as vectors they lie within 0.35 Å of the crystal's on average. A bond that moves by over 1.2 Å counts as broken.", "known_errors": ["We have no measured energy for this sort of ending.", "The crystals' ionisation energies in HSE06, one-shot or self-consistent, against 9 from photoemission on oxides and GaN: 7% off on average (our mark is 10%), and 3 are too large in size; the changes between them are 71% off (mark 50%), and 24 of 27 go the right way. This missed our marks.", "A search with twice the effort, from another seed, found a lower form, by over 0.02 J/m², in 3 of 34 films with an ending or moved ions that keep their phase. The largest gain was 0.09 J/m², or 8% of their mean surface energy.", "The records give the forms so found, but a film with no such start may have missed as much.", "With hydrogen on the faces, the levels depend on which of several nearly tied arrangements is lowest. In 33 of our first 94 watered films with several forms, those within 0.1 eV of each other differed by over 0.5 eV in the vacuum's step, and by up to 1.9 eV, or 30% of an ionisation energy.", "In PBEsol, Quantum ESPRESSO's energies for each area differ from VASP's by 1.1% on average, in 82 of our bare films.", "On average over the 28 of our bare La2O3 films that had both, one-shot HSE06 differs from self-consistent HSE06 by 0.1% in the energy for each area, +0.13 eV (+2.4%) in the ionisation energy and +0.15 eV (+3.5%) in the gap."], "doubts": ["Some of these results are doubtful; see the notes after them."], "thickness_at_the_crystal's_density_nm": 1.36, "r²SCAN+rVV10_phase": "Of the 72 bonds that its middle has as cut, it has broken 0, and it has made 0 new. As vectors they lie 0.09 Å from the crystal's. The coordination there is 6.1. So it keeps its phase.", "energies": {"about": "The film's energy over that of its crystal and the gases, for the area of its two faces, so it's their mean. The cell takes up 4 HF, as free molecules at 0 K.", "surface_energy_J_per_m2": {"r²SCAN+rVV10": -0.415, "r²SCAN": -0.559, "PBEsol": -0.47, "LDA": -0.463, "one-shot HSE06": -0.597, "HSE06": -0.599}, "the_compound's_usual_phase": "hexagonal (P-3m1)", "the_film's_energy_over_that_phase's_crystal_and_the_gases_meV_per_cation": {"r²SCAN+rVV10": -154.8, "r²SCAN": -208.2, "PBEsol": -174.9, "LDA": -172.5, "one-shot HSE06": -222.4, "HSE06": -223.0}, "coverage": "4.19 × (HF taken up) per nm²", "energy_of_the_change_from_the_bare_film_eV": {"for": "each (HF taken up)", "r²SCAN+rVV10": -3.07, "r²SCAN": -2.966, "PBEsol": -2.763, "LDA": -3.059, "one-shot HSE06": -2.868, "HSE06": -2.872, "methods_agree_on_the_sign": "yes"}}, "r²SCAN+rVV10_stress": {"about": "The film's stress beyond its crystal's, as the mean of its two faces. It's positive where a face would shrink, and x is along the cell's first axis.", "surface_stress_N_per_m": {"xx": 1.89, "yy": -0.36, "xy": 0.0}}, "levels_eV": {"the_top's_vacuum_over_the_bottom's": {"r²SCAN+rVV10": -0.01, "r²SCAN": -0.01, "PBEsol": -0.01, "LDA": -0.01, "HSE06": -0.01}, "about_the_edges": "Against the vacuum beside each face. The film's own edges are its last filled and first empty levels, wherever in the film they lie. The crystal's edges are those of the bulk, placed by the mean potential at the middle layers' cations, so they leave out surface states and confinement.", "the_film's_own_edges": {"r²SCAN+rVV10": {"top": {"ionisation_energy": 5.96, "electron_affinity": 1.82}, "bottom": {"ionisation_energy": 5.97, "electron_affinity": 1.83}, "gap": 4.14}, "one-shot HSE06": {"top": {"ionisation_energy": 6.69, "electron_affinity": 1.27}, "bottom": {"ionisation_energy": 6.7, "electron_affinity": 1.28}, "gap": 5.42}, "HSE06": {"top": {"ionisation_energy": 6.63, "electron_affinity": 1.35}, "bottom": {"ionisation_energy": 6.65, "electron_affinity": 1.36}, "gap": 5.28}}, "the_crystal's_edges": {"r²SCAN+rVV10": {"top": {"ionisation_energy": 5.99, "electron_affinity": 1.75}, "bottom": {"ionisation_energy": 6.0, "electron_affinity": 1.76}, "gap": 4.24}, "one-shot HSE06": {"top": {"ionisation_energy": 6.7, "electron_affinity": 1.27}, "bottom": {"ionisation_energy": 6.71, "electron_affinity": 1.28}, "gap": 5.44}, "HSE06": {"top": {"ionisation_energy": 6.65, "electron_affinity": 1.28}, "bottom": {"ionisation_energy": 6.67, "electron_affinity": 1.29}, "gap": 5.37}}, "change_in_the_crystal's_ionisation_energy_from_the_bare_film_as_the_faces'_mean": {"r²SCAN+rVV10": 0.44, "one-shot HSE06": 0.44, "HSE06": 0.45, "methods_agree_on_the_sign": "yes"}}, "r²SCAN+rVV10_structure": {"about": "Coordinations are Hoppe's effective ones, with their weighted bond lengths. An anion's charge is Bader's, with its hydrogens'. A face's anions are those down to 1.2 Å under its outer layer of cations. As cut, each layer has cations at more than one height, and the spacings are between the layers' mean heights, not between single planes.", "space_group_within_0.05_A": "P1", "its_cut_leaves_two_like_faces": true, "the_crystal": {"coordination": 6.0, "bond_A": 2.45, "bader_charge_e": 2.08, "anions": ["4 O on 4 cations at 2.38 Å, -1.36 e", "2 O on 6 cations at 2.71 Å, -1.43 e"]}, "layers_of_cations_from_the_top": {"coordination": [5.8, 6.1, 6.1, 5.8], "bond_A": [2.429, 2.45, 2.451, 2.429], "bader_charge_e": [2.15, 2.08, 2.08, 2.15]}, "spacings_between_them_A": [3.354, 3.432, 3.355], "their_changes_from_the_crystal's_percent": [-1.4, 0.9, -1.4], "each_face's_anions_and_any_foreign_ones_inside": {"top": ["2 F on 2 cations at 2.38 Å, -0.81 e", "2 O on 4 cations at 2.38 Å, -1.35 e", "2 O on 5 cations at 2.61 Å, -1.40 e", "2 OH on 2 cations at 2.42 Å, -0.74 e"], "bottom": ["2 F on 2 cations at 2.38 Å, -0.81 e", "2 O on 4 cations at 2.38 Å, -1.36 e", "2 O on 5 cations at 2.61 Å, -1.40 e", "2 OH on 2 cations at 2.42 Å, -0.74 e"]}, "cell_A": [[7.855, 0.0, 0.0], [0.0, 6.079, 0.0], [0.0, 0.0, 29.3]], "fractional_positions": {"H": "0.0006 0.4659 0.7615; 0.4054 0.6609 0.7313; 0.6558 0.3376 0.2692; 0.2514 0.5347 0.2385", "F": "0.5175 0.2552 0.7533; 0.7496 0.7694 0.7171; 0.9996 0.2292 0.2834; 0.7678 0.7445 0.2471", "O": "0.9994 0.3217 0.7479; 0.3032 0.6227 0.7149; 0.0169 0.0154 0.6669; 0.4918 0.0182 0.6647; 0.7538 0.3545 0.6436; 0.2516 0.3609 0.6368; 0.9990 0.6399 0.5969; 0.5070 0.6389 0.5965; 0.7530 0.0011 0.5615; 0.2544 0.9965 0.5599; 0.0043 0.3484 0.5187; 0.5032 0.3509 0.5181; 0.7548 0.6496 0.4826; 0.2529 0.6485 0.4815; 0.5046 0.9999 0.4406; 0.0031 0.0001 0.4389; 0.7570 0.3604 0.4041; 0.2494 0.3583 0.4033; 0.5020 0.6378 0.3637; 0.0039 0.6443 0.3569; 0.7420 0.9811 0.3359; 0.2672 0.9829 0.3335; 0.5534 0.3761 0.2855; 0.2501 0.6786 0.2522", "La": "0.7619 0.1606 0.7116; 0.2633 0.2256 0.7092; 0.2552 0.7517 0.6368; 0.7520 0.7412 0.6355; 0.0026 0.2412 0.5978; 0.5044 0.2413 0.5972; 0.0050 0.7521 0.5204; 0.5025 0.7532 0.5197; 0.7535 0.2465 0.4806; 0.2538 0.2456 0.4801; 0.7547 0.7580 0.4034; 0.2529 0.7571 0.4025; 0.0021 0.2574 0.3650; 0.5054 0.2472 0.3636; 0.5138 0.7734 0.2912; 0.0124 0.8381 0.2888"}}, "notes_on_the_results": {"doubts": ["The bare film that its change counts from is only metastable, 0.11 J/m² over one that has left the phase, in r²SCAN+rVV10."]}, "run_times": ["a crystal's r²SCAN+rVV10 relaxation in VASP, with steps from PET-MAD (5 atoms): 461 s on 8 vCPUs (AMD EPYC).", "a search of the faces with the learned potential PET-MAD, 5 runs (20 to 48 atoms): 148 to 397 s each on 16 vCPUs (AMD EPYC, Intel Xeon).", "a film's r²SCAN+rVV10 relaxation in VASP, with steps from PET-MAD, 7 runs (20 atoms): 701 to 2,282 s each on 8 vCPUs (AMD EPYC, Intel Xeon).", "a film's r²SCAN+rVV10 relaxation in VASP, with steps from PET-MAD, 3 runs (48 atoms): 1,512 to 2,193 s each on 16 vCPUs (Intel Xeon).", "relaxations with the learned potential PET-MAD (48 atoms): 33 s on 8 vCPUs (AMD EPYC).", "a film's single points in VASP, in r²SCAN+rVV10, r²SCAN, PBEsol and the LDA, with Bader's charges by critic2 (48 atoms): 1,257 s on 16 vCPUs (AMD EPYC).", "a film's one-shot HSE06 single point in VASP, after one in r²SCAN+rVV10, 2 runs (20 to 48 atoms): 379 to 1,461 s each on 16 vCPUs (AMD EPYC, Intel Xeon).", "a film's HSE06 single point in VASP, after one in r²SCAN+rVV10 (48 atoms): 9,958 s on 60 vCPUs (Intel Xeon).", "a crystal's single points in VASP, in r²SCAN+rVV10, r²SCAN, PBEsol and the LDA, with Bader's charges by critic2, 3 runs (5 to 10 atoms): 144 to 224 s each on 8 vCPUs (AMD EPYC, Intel Xeon).", "a crystal's one-shot HSE06 single point in VASP, after one in r²SCAN+rVV10, 3 runs (5 to 10 atoms): 145 to 194 s each on 8 vCPUs (AMD EPYC).", "a crystal's HSE06 single point in VASP, after one in r²SCAN+rVV10, 3 runs (5 to 10 atoms): 1,448 to 3,226 s each on 16 vCPUs (AMD EPYC).", "a film's single points in VASP, in r²SCAN+rVV10, r²SCAN, PBEsol and the LDA, with Bader's charges by critic2 (20 atoms): 649 s on 8 vCPUs (AMD EPYC).", "a film's HSE06 single point in VASP, after one in r²SCAN+rVV10 (20 atoms): 2,860 s on 16 vCPUs (Intel Xeon).", "a molecule's r²SCAN+rVV10 relaxation in VASP, and its single points in the other functionals (2 atoms): 496 s on 16 vCPUs (AMD EPYC)."]}